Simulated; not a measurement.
{"formula": "AgIn3As2S2", "space_group": "P-4m2", "property": "Pockels effect", "method": {"name": "r²SCAN perturbation theory for χ⁽²⁾, the Raman tensors and the Born charges, and r²SCAN+rVV10 finite displacements for the vibrations at Γ, in a clamped cell at 0 K and at low optical frequency", "program": "The DFT code, with our own scripts for combining those by Veithen, Gonze and Ghosez's formula", "known_error": "The error of these figures isn't known, since our tests against measurement counted no such run."}, "notes": ["The remaining notes are on the crystal's structure and ground state.", "r²SCAN+rVV10 puts Cu's and Ag's filled d levels too high, so such a compound's gap is typically 0.6 to 1.1 eV too narrow, and can close."], "caution": "Some of these results are doubtful; see the notes after them.", "values": {"largest_r_pm_per_V": null, "largest_n3r_pm_per_V": null, "largest_n3r_over_the_permittivity_along_the_field_pm_per_V": null}, "structure": {"cell": {"a": 4.205, "c": 11.831}, "sites": [["Ag", "1a", 0, 0, 0], ["In", "1d", 0, 0, 0.5], ["In", "2f", 0.5, 0.5, 0.2386], ["As", "2g", 0, 0.5, 0.3689], ["S", "2g", 0, 0.5, 0.8788]], "relaxed_in": "r²SCAN+rVV10", "starting_structure": "a calculated one, made by putting other elements into a structure from the Materials Project or the Crystallography Open Database and relaxing it with the learned potential PET-OMat"}, "ground_state": {"method": "r²SCAN+rVV10", "program": "dft", "energy_above_hull_meV_per_atom": 42, "magnetic_order": "none"}, "notes_on_the_results": {"notes": ["This run failed a check, so its figures are only in these notes, as calculated, and aren't given as values. In r²SCAN+rVV10 the gap is only 0.18 eV, under our limit of 0.3 eV, below which a response of third order may be far off. In r²SCAN+rVV10 the least direct gap is only 0.18 eV, under our limit of 0.7 eV, below which a response of third order depends strongly on the gap, and may not be converged. In r²SCAN+rVV10 the least direct gap is only 0.18 eV, under our limit of 0.3 eV, below which the response to a field may not be converged.", "The electrons' response keeps r²SCAN's own gap, which is about 0.2 eV on its k-mesh, though a mesh can miss the band edges. The cell is clamped, as above its acoustic resonances, so the part that a piezoelectric strain adds is left out.", "r in pm/V, with its electrons' and its ions' parts in brackets, and x, y and z along a, b and c: r₁₃ = −0.59 (−0.01, −0.58), r₅₁ = +0.02 (−0.01, +0.03), and symmetry gives the rest.", "The largest coefficient for any polarisation of the light and direction of the field is 0.59 pm/V, for light polarised along a and a field along c. The clamped permittivity along that field is 12.0.", "Of that coefficient, taken as positive, the electrons give +0.01 pm/V and the ions +0.58. The ions' largest parts come from the vibrations at 231 cm⁻¹ (−0.78 pm/V, with its kinetic energy 60% on As and 38% on In), 84 cm⁻¹ (+0.61 pm/V, with 77% on Ag, 13% on In and 10% on As) and 259 cm⁻¹ (+0.48 pm/V, with 76% on S and 20% on In).", "The electrons' refractive index n at low frequency is 3.307 for light polarised across c and 3.061 along it. A field E changes the refractive index n by −n³rE/2.", "The product n³r reaches 21.4 pm/V, for about the same light and field as r.", "The ratio of n³r to the clamped permittivity along the field reaches 1.79 pm/V, for about the same light and field as r."]}, "run_times": {"this_property": ["r²SCAN DFPT Raman tensors and χ⁽²⁾ with their ground state (8 atoms, 72 k-points, 1,445-point k-mesh for the density and further k-points of its own for the field's response): 77 min on 16 vCPUs (AMD EPYC).", "r²SCAN+rVV10 finite-difference Γ-point phonons with their ground state (8 atoms, 196 k-points): 96 s on 16 vCPUs (AMD EPYC).", "r²SCAN DFPT permittivity and Born charges with their ground state (8 atoms, 196 k-points, 2,166-point k-mesh for the density and further k-points of its own for the field's response): 88 s on 16 vCPUs (AMD EPYC).", "Together these used 21 vCPU-hours."]}}